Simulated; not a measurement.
{"formula": "Ba2Pt4CuGa3", "space_group": "P-4m2", "property": "plasma frequency and Fermi velocity", "method": {"name": "r²SCAN", "program": "The DFT code and BoltzTraP2 26.3.1", "known_error": "In our tests on 28 metals, its plasma frequencies missed the measured ones by 13% in the median and were mostly too high, most of all in the magnets Fe and FeSn, at 1.7 and 2.6 times the measured."}, "notes": ["BoltzTraP2 interpolated the bands from 252 irreducible k-points. The sums over the Fermi surface are at 300 K, without spin–orbit coupling. The plasma frequency is Drude's, unscreened. All electrons are taken to have one mean free path λ, which isn't calculated. Correlations that make electrons heavier are left out."], "values": {"plasma_frequency_eV": 4.31, "rms_fermi_velocity_1e5_m_per_s": 5.79, "resistivity_times_mean_free_path_1e-16_ohm_m2": 16.2, "lowest_plasma_frequency_eV": 2.77, "highest_plasma_frequency_eV": 4.91, "resistivity_times_mean_free_path_along_best_axis_1e-16_ohm_m2": 12.7, "resistivity_times_mean_free_path_along_worst_axis_1e-16_ohm_m2": 36.2}, "structure": {"cell": {"a": 4.467, "c": 10.322}, "sites": [["Ba", "2g", 0, 0.5, 0.2528], ["Pt", "1a", 0, 0, 0], ["Pt", "1b", 0.5, 0.5, 0], ["Pt", "2g", 0, 0.5, 0.6283], ["Cu", "1c", 0.5, 0.5, 0.5], ["Ga", "1d", 0, 0, 0.5], ["Ga", "2g", 0, 0.5, 0.88]], "relaxed_in": "r²SCAN", "starting_structure": "a calculated one from the Alexandria database"}, "ground_state": {"method": "r²SCAN", "program": "dft", "energy_above_hull_meV_per_atom": 57, "magnetic_order": "none"}, "notes_on_the_results": {"notes": ["The plasma frequency is 4.91 eV in the ab plane and 2.77 along c, with a root mean square of 4.31. On their own k-mesh, these sums have 0.44 states per eV and atom at the Fermi level.", "The resistivity times λ is 12.7 × 10⁻¹⁶ Ω m² in the ab plane and 36.2 along c, with a harmonic mean of 16.2."]}, "run_times": {"this_property": ["r²SCAN single point with band energies (10 atoms, 256 k-points, bands at 50 k-points): 64 s on 4 vCPUs (Intel Xeon).", "r²SCAN single point with band energies, 4 runs (10 atoms, 256 k-points): from 29 s (bands at 105 k-points) to 61 s (bands at 320 k-points) on 16 vCPUs (Intel Xeon), summing to 3.1 min.", "BoltzTraP2, band interpolation and Boltzmann transport, 3 runs (10 atoms, 9 bands): from 5 s (50 irreducible k-points) to 5 s (252 irreducible k-points) on 4 vCPUs (AMD EPYC), summing to 15 s.", "Together these used 55 vCPU-minutes."]}}